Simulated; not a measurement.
{"formula": "Cs2SnS3", "space_group": "C2/m", "property": "band gap under pressure", "method": {"name": "r²SCAN+rVV10, from cells of slightly less and more volume with the shape and atoms relaxed, at 0 K", "program": "dft", "known_error": "In our tests of r²SCAN on nine mostly stiff crystals without moments, the gap's dE/d ln V was on average 1.0 eV from the measured one and its dE/dP 7 meV per GPa, though a soft crystal's error per GPa can be many times that."}, "notes": ["The slopes leave out spin–orbit coupling, which can change them.", "The remaining notes are on the crystal's structure and ground state.", "The gap in r²SCAN+rVV10 is typically 20 to 30% too narrow, by our tests."], "values": {"gap_slope_with_pressure_meV_per_GPa": 62.5, "gap_slope_with_log_volume_eV": -1.05, "least_direct_gap_slope_with_log_volume_eV": -1.05, "hydrostatic_bulk_modulus_GPa": 16.7}, "structure": {"cell": {"a": 14.172, "b": 7.244, "c": 10.157, "beta": 124.76}, "sites": [["Cs", "4i", 0.0808, 0, 0.3609], ["Cs", "4i", 0.307, 0, 0.1848], ["Sn", "4i", 0.3787, 0, 0.811], ["S", "4g", 0, 0.25, 0], ["S", "4i", 0.1995, 0, 0.7726], ["S", "4i", 0.3862, 0, 0.5869]], "relaxed_in": "r²SCAN+rVV10", "starting_structure": "a calculated one, made by putting other elements into a structure from the Materials Project or the Crystallography Open Database and relaxing it with the learned potential PET-OMat"}, "ground_state": {"method": "r²SCAN+rVV10", "program": "dft", "energy_above_hull_meV_per_atom": 0, "band_gap_eV": 2.83, "band_gap_with_spin_orbit_eV": 2.84, "magnetic_order": "none"}, "notes_on_the_results": {"notes": ["With 2% less and more volume (steps of 0.02 in ln V), and the shape and atoms relaxed, the pressure changes by +0.35 and −0.32 GPa, which is a bulk modulus of 16.7 GPa. Each 1% of volume changes a by 0.48%, b by 0.35% and c by 0.37%, and the angles too.", "The r²SCAN+rVV10 gap changes by +21 meV when squeezed and by −21 meV when stretched, so dE/d ln V is −1.05 eV and dE/dP is 62.5 meV per GPa.", "The gap stays direct, so the least direct gap has nearly the same slope."]}, "run_times": {"this_property": ["r²SCAN+rVV10 relaxation in a fixed cell, 7 runs (12 atoms, 100 k-points): from 5 s (1 step) to 37 s (5 steps) on 16 vCPUs, summing to 2.3 min.", "r²SCAN+rVV10 single point with band energies, 3 runs (12 atoms, 30 k-points): from 4 s (bands at 34 k-points) to 11 s (bands at 49 k-points) on 16 vCPUs, summing to 19 s.", "Together these used 41 vCPU-minutes."]}}